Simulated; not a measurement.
{"material": "amorphous Ga₀.₈La₀.₂O₁.₅ on 4H-SiC", "family": "amorphous insulators on GaN and silicon carbide", "design": {"channel": "4H-SiC", "host": "Ga", "guest": "La", "share": 0.2, "nitrogen": 0}, "what": "one periodic stack of amorphous Ga₀.₈La₀.₂O₁.₅ and 4H-SiC(0001), with two interfaces", "formula": "Ga35La9C120H24O78Si120", "method": "Quenched from the melt with the learned potential PET-MAD, and partly relaxed in r²SCAN with the channel's inner planes held. The barriers use this stack's line-up, HSE06 edges for the channel, and dielectric-dependent PBE0 edges for the vibrating glass. The channel is two mirrored halves, whose backs are capped with hydrogen and face each other across a gap.", "check_against_measurements": {"summary": "Barriers for holes were compared with 18 photoemission values from three groups, mostly of simple oxides on GaN. A change of insulator within one group's values was 0.63 eV off, against 1.03 eV for predicting no change, but among the metal oxides alone it was hardly better than predicting no change. Barriers for electrons failed the same check (1.6 eV off, no better than no change), and oxynitrides, the interface's own dipole and the other properties are unchecked.", "properties": {"barrier for holes": {"bar": "missed, with an error in a change of 0.63 eV, where 0.5 was allowed and predicting no change gives 1.03", "least_change_taken_as_resolved": "0.65 eV"}}, "failed": {"barrier for electrons": "an error in a change of 1.63 eV, against a bar of 0.50 and 1.60 for predicting no change"}}, "known_limit": "Against 12 measured cases on GaN and SiC, ten of this method's conduction edges were within about 0.8 eV, as often high as low. MgO's was about 3 eV too low, and that of an oxide of Al and Ti 1.5 eV too high. So a change in the barrier for electrons between insulators was no better than predicting none.", "caveats": ["By our own rule, a cell is partly crystallised if its cations' strongest Bragg peak is over half a perfect crystal's. Glassy ones have 0.15 to 0.4 of it, and some lie between.", "The hybrid's gaps of these glasses can miss those of real films by about 2 eV either way. Silica's is 9.9 eV against a measured 8.9 (Afanas'ev and Stesmans, 2000), and MgO's barriers on GaN are 2.3 eV for holes and 0.1 for electrons, against a measured 1.2 and 2.8 (Supardan and colleagues, 2019)."], "quench_ps": 13.8, "partly_crystallised": false, "strongest_bragg_peak_of_the_cations": 0.342, "barriers_ev": {"electrons": 0.013, "holes": 1.906}, "r2scan_gap_at_one_k_point_ev": 2.635, "largest_force_left_ev_angstrom": 0.058, "structure_from_learned_potential": {"lattice_angstrom": [[9.228, 5.328, 0.0], [-9.228, 5.328, 0.0], [0.0, 0.0, 45.523]], "sites_fractional": [["Si", 0.0002, 0.5023, 0.6021], ["Si", 0.1646, 0.8338, 0.6016], ["Si", 0.0011, 0.007, 0.6017], ["Si", 0.1632, 0.3326, 0.6038], ["Si", 0.3305, 0.6665, 0.6019], ["Si", 0.333, 0.1659, 0.6029], ["Si", 0.4977, 0.5045, 0.6016], ["Si", 0.6681, 0.8375, 0.6007], ["Si", 0.4969, 0.0006, 0.6024], ["Si", 0.6686, 0.3392, 0.6025], ["Si", 0.8322, 0.6733, 0.6016], ["Si", 0.8338, 0.1714, 0.6005], ["C", 0.1653, 0.6681, 0.588], ["C", 0.3321, 0.0003, 0.5882], ["C", 0.1685, 0.1697, 0.5886], ["C", 0.3301, 0.4997, 0.5888], ["C", 0.4992, 0.8349, 0.5886], ["C", 0.5003, 0.3364, 0.5895], ["C", 0.6652, 0.6695, 0.5875], ["C", 0.8338, 0.0042, 0.5874], ["C", 0.6645, 0.1701, 0.5888], ["C", 0.8335, 0.505, 0.5887], ["C", 0.9991, 0.8377, 0.5886], ["C", 0.0004, 0.3366, 0.5879], ["Si", 0.1663, 0.6666, 0.5467], ["Si", 0.333, 1.0, 0.5468], ["Si", 0.167, 0.1673, 0.5471], ["Si", 0.3323, 0.4995, 0.547], ["Si", 0.4996, 0.8335, 0.5468], ["Si", 0.5001, 0.3337, 0.5472], ["Si", 0.6663, 0.667, 0.5463], ["Si", 0.8337, 0.0008, 0.5463], ["Si", 0.666, 0.1675, 0.5468], ["Si", 0.8332, 0.5008, 0.5469], ["Si", 0.9998, 0.8341, 0.5468], ["Si", 0.0006, 0.3341, 0.5467], ["C", 0.1667, 0.5, 0.533], ["C", 0.3333, 0.8333, 0.533], ["C", 0.1667, 1.0, 0.533], ["C", 0.3333, 0.3333, 0.533], ["C", 0.5, 0.6667, 0.533], ["C", 0.5, 0.1667, 0.533], ["C", 0.6667, 0.5, 0.533], ["C", 0.8333, 0.8333, 0.533], ["C", 0.6667, 1.0, 0.533], ["C", 0.8333, 0.3333, 0.533], ["C", 0.0, 0.6667, 0.533], ["C", 0.0, 0.1667, 0.533], ["Si", 0.1667, 0.5, 0.4914], ["Si", 0.3333, 0.8333, 0.4914], ["Si", 0.1667, 1.0, 0.4914], ["Si", 0.3333, 0.3333, 0.4914], ["Si", 0.5, 0.6667, 0.4914], ["Si", 0.5, 0.1667, 0.4914], ["Si", 0.6667, 0.5, 0.4914], ["Si", 0.8333, 0.8333, 0.4914], ["Si", 0.6667, 1.0, 0.4914], ["Si", 0.8333, 0.3333, 0.4914], ["Si", 0.0, 0.6667, 0.4914], ["Si", 0.0, 0.1667, 0.4914], ["C", 0.1667, 0.6667, 0.4775], ["C", 0.3333, 0.0, 0.4775], ["C", 0.1667, 0.1667, 0.4775], ["C", 0.3333, 0.5, 0.4775], ["C", 0.5, 0.8333, 0.4775], ["C", 0.5, 0.3333, 0.4775], ["C", 0.6667, 0.6667, 0.4775], ["C", 0.8333, 0.0, 0.4775], ["C", 0.6667, 0.1667, 0.4775], ["C", 0.8333, 0.5, 0.4775], ["C", 0.0, 0.8333, 0.4775], ["C", 0.0, 0.3333, 0.4775], ["Si", 0.1667, 0.6667, 0.436], ["Si", 0.3333, 0.0, 0.436], ["Si", 0.1667, 0.1667, 0.436], ["Si", 0.3333, 0.5, 0.436], ["Si", 0.5, 0.8333, 0.436], ["Si", 0.5, 0.3333, 0.436], ["Si", 0.6667, 0.6667, 0.436], ["Si", 0.8333, 0.0, 0.436], ["Si", 0.6667, 0.1667, 0.436], ["Si", 0.8333, 0.5, 0.436], ["Si", 0.0, 0.8333, 0.436], ["Si", 0.0, 0.3333, 0.436], ["C", 1.0, 0.5, 0.4223], ["C", 0.1667, 0.8333, 0.4223], ["C", 0.0, 0.0, 0.4223], ["C", 0.1667, 0.3333, 0.4223], ["C", 0.3333, 0.6667, 0.4223], ["C", 0.3333, 0.1667, 0.4223], ["C", 0.5, 0.5, 0.4223], ["C", 0.6667, 0.8333, 0.4223], ["C", 0.5, 1.0, 0.4223], ["C", 0.6667, 0.3333, 0.4223], ["C", 0.8333, 0.6667, 0.4223], ["C", 0.8333, 0.1667, 0.4223], ["Si", 1.0, 0.5, 0.3807], ["Si", 0.1667, 0.8333, 0.3807], ["Si", 0.0, 0.0, 0.3807], ["Si", 0.1667, 0.3333, 0.3807], ["Si", 0.3333, 0.6667, 0.3807], ["Si", 0.3333, 0.1667, 0.3807], ["Si", 0.5, 0.5, 0.3807], ["Si", 0.6667, 0.8333, 0.3807], ["Si", 0.5, 1.0, 0.3807], ["Si", 0.6667, 0.3333, 0.3807], ["Si", 0.8333, 0.6667, 0.3807], ["Si", 0.8333, 0.1667, 0.3807], ["C", 0.1667, 0.6667, 0.3669], ["C", 0.3333, 0.0, 0.3669], ["C", 0.1667, 0.1667, 0.3669], ["C", 0.3333, 0.5, 0.3669], ["C", 0.5, 0.8333, 0.3669], ["C", 0.5, 0.3333, 0.3669], ["C", 0.6667, 0.6667, 0.3669], ["C", 0.8333, 0.0, 0.3669], ["C", 0.6667, 0.1667, 0.3669], ["C", 0.8333, 0.5, 0.3669], ["C", 0.0, 0.8333, 0.3669], ["C", 0.0, 0.3333, 0.3669], ["H", 0.1667, 0.6667, 0.3434], ["H", 0.3333, 0.0, 0.3434], ["H", 0.1667, 0.1667, 0.3434], ["H", 0.3333, 0.5, 0.3434], ["H", 0.5, 0.8333, 0.3434], ["H", 0.5, 0.3333, 0.3434], ["H", 0.6667, 0.6667, 0.3434], ["H", 0.8333, 0.0, 0.3434], ["H", 0.6667, 0.1667, 0.3434], ["H", 0.8333, 0.5, 0.3434], ["H", 0.0, 0.8333, 0.3434], ["H", 0.0, 0.3333, 0.3434], ["Si", 0.001, 0.5022, 0.9993], ["Si", 0.1662, 0.8328, 0.0017], ["Si", 0.0013, 0.0027, 0.9989], ["Si", 0.174, 0.3412, 0.9993], ["Si", 0.3349, 0.6694, 0.0001], ["Si", 0.3317, 0.1663, 0.0021], ["Si", 0.5013, 0.5038, 0.0008], ["Si", 0.6721, 0.8371, 0.9982], ["Si", 0.4997, 0.0004, 0.0015], ["Si", 0.6673, 0.3378, 0.9994], ["Si", 0.8351, 0.6681, 0.9994], ["Si", 0.8372, 0.1693, 0.9986], ["C", 0.1671, 0.6666, 0.014], ["C", 0.3327, 0.0001, 0.0149], ["C", 0.1662, 0.1696, 0.0133], ["C", 0.3367, 0.505, 0.0144], ["C", 0.5038, 0.8349, 0.0131], ["C", 0.5006, 0.3351, 0.0138], ["C", 0.6696, 0.6698, 0.0133], ["C", 0.8354, 0.0028, 0.0133], ["C", 0.6688, 0.1703, 0.0127], ["C", 0.8343, 0.5014, 0.0131], ["C", 0.0003, 0.8352, 0.0136], ["C", 0.0031, 0.3365, 0.0127], ["Si", 0.1665, 0.666, 0.0555], ["Si", 0.333, 0.9999, 0.056], ["Si", 0.1659, 0.1671, 0.0552], ["Si", 0.3337, 0.5009, 0.0555], ["Si", 0.5011, 0.8332, 0.0551], ["Si", 0.5004, 0.3338, 0.0555], ["Si", 0.6673, 0.6677, 0.055], ["Si", 0.8336, 0.0005, 0.0548], ["Si", 0.6675, 0.1677, 0.0549], ["Si", 0.8334, 0.5002, 0.0551], ["Si", 0.9996, 0.8337, 0.0552], ["Si", 0.0006, 0.3338, 0.0548], ["C", 0.1667, 0.5, 0.069], ["C", 0.3333, 0.8333, 0.069], ["C", 0.1667, 1.0, 0.069], ["C", 0.3333, 0.3333, 0.069], ["C", 0.5, 0.6667, 0.069], ["C", 0.5, 0.1667, 0.069], ["C", 0.6667, 0.5, 0.069], ["C", 0.8333, 0.8333, 0.069], ["C", 0.6667, 1.0, 0.069], ["C", 0.8333, 0.3333, 0.069], ["C", 0.0, 0.6667, 0.069], ["C", 0.0, 0.1667, 0.069], ["Si", 0.1667, 0.5, 0.1106], ["Si", 0.3333, 0.8333, 0.1106], ["Si", 0.1667, 1.0, 0.1106], ["Si", 0.3333, 0.3333, 0.1106], ["Si", 0.5, 0.6667, 0.1106], ["Si", 0.5, 0.1667, 0.1106], ["Si", 0.6667, 0.5, 0.1106], ["Si", 0.8333, 0.8333, 0.1106], ["Si", 0.6667, 1.0, 0.1106], ["Si", 0.8333, 0.3333, 0.1106], ["Si", 0.0, 0.6667, 0.1106], ["Si", 0.0, 0.1667, 0.1106], ["C", 0.1667, 0.6667, 0.1245], ["C", 0.3333, 0.0, 0.1245], ["C", 0.1667, 0.1667, 0.1245], ["C", 0.3333, 0.5, 0.1245], ["C", 0.5, 0.8333, 0.1245], ["C", 0.5, 0.3333, 0.1245], ["C", 0.6667, 0.6667, 0.1245], ["C", 0.8333, 0.0, 0.1245], ["C", 0.6667, 0.1667, 0.1245], ["C", 0.8333, 0.5, 0.1245], ["C", 0.0, 0.8333, 0.1245], ["C", 0.0, 0.3333, 0.1245], ["Si", 0.1667, 0.6667, 0.1659], ["Si", 0.3333, 0.0, 0.1659], ["Si", 0.1667, 0.1667, 0.1659], ["Si", 0.3333, 0.5, 0.1659], ["Si", 0.5, 0.8333, 0.1659], ["Si", 0.5, 0.3333, 0.1659], ["Si", 0.6667, 0.6667, 0.1659], ["Si", 0.8333, 0.0, 0.1659], ["Si", 0.6667, 0.1667, 0.1659], ["Si", 0.8333, 0.5, 0.1659], ["Si", 0.0, 0.8333, 0.1659], ["Si", 0.0, 0.3333, 0.1659], ["C", 1.0, 0.5, 0.1796], ["C", 0.1667, 0.8333, 0.1796], ["C", 0.0, 0.0, 0.1796], ["C", 0.1667, 0.3333, 0.1796], ["C", 0.3333, 0.6667, 0.1796], ["C", 0.3333, 0.1667, 0.1796], ["C", 0.5, 0.5, 0.1796], ["C", 0.6667, 0.8333, 0.1796], ["C", 0.5, 1.0, 0.1796], ["C", 0.6667, 0.3333, 0.1796], ["C", 0.8333, 0.6667, 0.1796], ["C", 0.8333, 0.1667, 0.1796], ["Si", 1.0, 0.5, 0.2212], ["Si", 0.1667, 0.8333, 0.2212], ["Si", 0.0, 0.0, 0.2212], ["Si", 0.1667, 0.3333, 0.2212], ["Si", 0.3333, 0.6667, 0.2212], ["Si", 0.3333, 0.1667, 0.2212], ["Si", 0.5, 0.5, 0.2212], ["Si", 0.6667, 0.8333, 0.2212], ["Si", 0.5, 1.0, 0.2212], ["Si", 0.6667, 0.3333, 0.2212], ["Si", 0.8333, 0.6667, 0.2212], ["Si", 0.8333, 0.1667, 0.2212], ["C", 0.1667, 0.6667, 0.2351], ["C", 0.3333, 0.0, 0.2351], ["C", 0.1667, 0.1667, 0.2351], ["C", 0.3333, 0.5, 0.2351], ["C", 0.5, 0.8333, 0.2351], ["C", 0.5, 0.3333, 0.2351], ["C", 0.6667, 0.6667, 0.2351], ["C", 0.8333, 0.0, 0.2351], ["C", 0.6667, 0.1667, 0.2351], ["C", 0.8333, 0.5, 0.2351], ["C", 0.0, 0.8333, 0.2351], ["C", 0.0, 0.3333, 0.2351], ["H", 0.1667, 0.6667, 0.2586], ["H", 0.3333, 0.0, 0.2586], ["H", 0.1667, 0.1667, 0.2586], ["H", 0.3333, 0.5, 0.2586], ["H", 0.5, 0.8333, 0.2586], ["H", 0.5, 0.3333, 0.2586], ["H", 0.6667, 0.6667, 0.2586], ["H", 0.8333, 0.0, 0.2586], ["H", 0.6667, 0.1667, 0.2586], ["H", 0.8333, 0.5, 0.2586], ["H", 0.0, 0.8333, 0.2586], ["H", 0.0, 0.3333, 0.2586], ["O", 0.5246, 0.5061, 0.856], ["O", 0.997, 0.996, 0.9628], ["O", 0.5143, 0.7975, 0.6837], ["O", 0.4212, 0.478, 0.6935], ["La", 0.3059, 0.0865, 0.882], ["O", 0.7096, 0.1407, 0.8125], ["Ga", 0.8022, 0.2575, 0.7809], ["Ga", 0.3049, 0.2902, 0.7091], ["O", 0.2352, 0.9084, 0.8478], ["O", 0.329, 0.7465, 0.7455], ["O", 0.5354, 0.8495, 0.7935], ["O", 0.832, 0.1761, 0.6365], ["O", 0.3847, 0.7256, 0.8492], ["O", 0.467, 0.161, 0.9216], ["Ga", 0.3325, 0.9923, 0.9458], ["O", 0.8438, 0.0993, 0.8915], ["Ga", 0.8456, 0.8675, 0.6602], ["Ga", 0.6579, 0.5134, 0.6559], ["O", 0.686, 0.3614, 0.6403], ["O", 0.2254, 0.5887, 0.6896], ["O", 0.7774, 0.6543, 0.7436], ["O", 0.3831, 0.1196, 0.789], ["O", 0.9663, 0.566, 0.6906], ["Ga", 0.5139, 0.2905, 0.7716], ["La", 0.6527, 0.083, 0.9259], ["O", 0.5551, 0.4391, 0.8006], ["O", 0.7064, 0.5258, 0.9083], ["Ga", 0.8319, 0.4767, 0.9356], ["Ga", 0.7497, 0.0797, 0.7165], ["La", 0.4596, 0.9825, 0.8202], ["O", 0.0769, 0.3582, 0.8513], ["O", 0.3025, 0.1026, 0.6998], ["O", 0.2728, 0.8519, 0.6846], ["Ga", 0.0123, 0.186, 0.6655], ["O", 0.6992, 0.5617, 0.6936], ["O", 0.4926, 0.4956, 0.9647], ["Ga", 0.1076, 0.9853, 0.7121], ["O", 0.2753, 0.8567, 0.914], ["O", 0.6799, 0.8484, 0.6371], ["Ga", 0.8949, 0.6702, 0.7099], ["La", 0.5306, 0.658, 0.8161], ["O", 0.8408, 0.173, 0.9629], ["O", 0.5099, 0.6834, 0.9086], ["O", 0.1065, 0.1627, 0.6977], ["O", 0.4866, 0.9941, 0.9657], ["O", 0.9996, 0.0233, 0.8475], ["O", 0.8726, 0.208, 0.7465], ["Ga", 0.2844, 0.5442, 0.7556], ["O", 0.2786, 0.2221, 0.839], ["O", 0.3267, 0.6671, 0.9638], ["O", 0.6876, 0.8411, 0.962], ["O", 0.948, 0.8444, 0.6898], ["Ga", 0.5286, 0.811, 0.8774], ["O", 0.2756, 0.5289, 0.7961], ["Ga", 0.1642, 0.676, 0.9385], ["O", 0.0732, 0.8032, 0.7312], ["Ga", 0.8719, 0.665, 0.8892], ["Ga", 0.8457, 0.8335, 0.9453], ["O", 0.3982, 0.3961, 0.9162], ["O", 0.5599, 0.9985, 0.8767], ["O", 0.5041, 0.5173, 0.638], ["Ga", 0.0558, 0.4701, 0.7102], ["O", 0.494, 0.6348, 0.7498], ["O", 0.3391, 0.1573, 0.6384], ["O", 0.8385, 0.6698, 0.9629], ["Ga", 0.1416, 0.6693, 0.6625], ["O", 0.878, 0.8338, 0.9044], ["La", 0.121, 1.0, 0.8058], ["O", 0.9971, 0.5027, 0.6382], ["O", 0.7451, 0.9151, 0.7405], ["O", 0.9937, 0.6319, 0.9138], ["O", 0.3328, 0.1583, 0.9658], ["O", 0.0793, 0.5249, 0.7488], ["O", 0.1047, 0.7598, 0.7926], ["O", 0.1434, 0.1756, 0.8968], ["O", 0.6636, 0.3546, 0.9623], ["O", 0.7091, 0.3514, 0.768], ["Ga", 0.8211, 0.3153, 0.6623], ["O", 0.1951, 0.3606, 0.9637], ["Ga", 0.0442, 0.2009, 0.7532], ["La", 0.8513, 0.5824, 0.7994], ["O", 0.1632, 0.8297, 0.6376], ["Ga", 0.5751, 0.5461, 0.7258], ["Ga", 0.8531, 0.848, 0.7574], ["O", 0.0406, 0.0209, 0.7496], ["Ga", 0.4782, 0.3391, 0.8352], ["O", 0.3171, 0.6585, 0.6376], ["Ga", 0.4772, 0.3228, 0.9438], ["Ga", 0.8543, 0.9484, 0.8745], ["Ga", 0.637, 0.9784, 0.6616], ["Ga", 0.5488, 0.5399, 0.8948], ["O", 0.4939, 0.9976, 0.6387], ["O", 0.9941, 0.0152, 0.6379], ["O", 0.5407, 0.2237, 0.8515], ["Ga", 0.3891, 0.6011, 0.6699], ["O", 0.8544, 0.808, 0.7961], ["O", 0.202, 0.5444, 0.9154], ["La", 0.1661, 0.6775, 0.8683], ["O", 0.9594, 0.3101, 0.687], ["O", 0.2024, 0.3634, 0.7365], ["O", 0.4645, 0.3513, 0.7374], ["La", 0.0341, 0.2799, 0.9245], ["Ga", 0.3998, 0.8388, 0.7086], ["Ga", 0.5577, 0.8404, 0.7549], ["O", 0.8175, 0.6824, 0.6382], ["O", 0.818, 0.0126, 0.6813], ["Ga", 0.3599, 0.5417, 0.9379], ["O", 0.8188, 0.3256, 0.9115], ["O", 0.9124, 0.6189, 0.8534], ["Ga", 0.1228, 0.2164, 0.859], ["O", 0.6757, 0.1497, 0.6843], ["O", 0.5541, 0.9831, 0.7306], ["O", 0.0651, 0.2133, 0.7934], ["O", 0.9403, 0.4092, 0.8055], ["O", 0.6831, 0.8136, 0.858], ["Ga", 0.1005, 0.3858, 0.8102], ["La", 0.7825, 0.2509, 0.8576], ["Ga", 0.1482, 0.7245, 0.7566], ["O", 0.9988, 0.513, 0.9627], ["O", 0.1755, 0.832, 0.9654], ["O", 0.1517, 0.3216, 0.6393], ["Ga", 0.3216, 0.0166, 0.6633]]}, "structure_after_r2scan": {"lattice_angstrom": [[9.228, 5.328, 0.0], [-9.228, 5.328, 0.0], [0.0, 0.0, 45.523]], "sites_fractional": [["Si", 0.0023, 0.5037, 0.6027], ["Si", 0.1667, 0.8342, 0.6009], ["Si", 0.9988, 0.0022, 0.602], ["Si", 0.1632, 0.3294, 0.6041], ["Si", 0.3319, 0.6636, 0.6006], ["Si", 0.3337, 0.1633, 0.6036], ["Si", 0.4961, 0.501, 0.6013], ["Si", 0.6674, 0.8339, 0.6003], ["Si", 0.497, 0.9967, 0.6023], ["Si", 0.6683, 0.3338, 0.6029], ["Si", 0.8301, 0.6675, 0.6013], ["Si", 0.8331, 0.1693, 0.6019], ["C", 0.1671, 0.6679, 0.5875], ["C", 0.3336, 0.9997, 0.5879], ["C", 0.1675, 0.166, 0.5892], ["C", 0.3294, 0.4961, 0.5883], ["C", 0.4994, 0.8323, 0.5881], ["C", 0.5004, 0.3338, 0.5897], ["C", 0.6643, 0.6661, 0.5873], ["C", 0.8335, 0.0025, 0.5877], ["C", 0.6642, 0.1663, 0.5891], ["C", 0.8332, 0.5009, 0.5889], ["C", 0.9981, 0.834, 0.5888], ["C", 0.0002, 0.3351, 0.5888], ["Si", 0.1666, 0.6666, 0.5465], ["Si", 0.3336, 0.0001, 0.5467], ["Si", 0.1668, 0.1665, 0.5473], ["Si", 0.3321, 0.4986, 0.5467], ["Si", 0.4998, 0.8333, 0.5466], ["Si", 0.5001, 0.3332, 0.5473], ["Si", 0.6661, 0.6664, 0.5462], ["Si", 0.8337, 0.0009, 0.5466], ["Si", 0.6661, 0.1668, 0.5471], ["Si", 0.8332, 0.4999, 0.547], ["Si", 0.9995, 0.8335, 0.5468], ["Si", 0.0004, 0.3338, 0.5472], ["C", 0.1667, 0.5, 0.533], ["C", 0.3333, 0.8333, 0.533], ["C", 0.1667, 1.0, 0.533], ["C", 0.3333, 0.3333, 0.533], ["C", 0.5, 0.6667, 0.533], ["C", 0.5, 0.1667, 0.533], ["C", 0.6667, 0.5, 0.533], ["C", 0.8333, 0.8333, 0.533], ["C", 0.6667, 1.0, 0.533], ["C", 0.8333, 0.3333, 0.533], ["C", 0.0, 0.6667, 0.533], ["C", 0.0, 0.1667, 0.533], ["Si", 0.1667, 0.5, 0.4914], ["Si", 0.3333, 0.8333, 0.4914], ["Si", 0.1667, 1.0, 0.4914], ["Si", 0.3333, 0.3333, 0.4914], ["Si", 0.5, 0.6667, 0.4914], ["Si", 0.5, 0.1667, 0.4914], ["Si", 0.6667, 0.5, 0.4914], ["Si", 0.8333, 0.8333, 0.4914], ["Si", 0.6667, 1.0, 0.4914], ["Si", 0.8333, 0.3333, 0.4914], ["Si", 0.0, 0.6667, 0.4914], ["Si", 0.0, 0.1667, 0.4914], ["C", 0.1667, 0.6667, 0.4775], ["C", 0.3333, 0.0, 0.4775], ["C", 0.1667, 0.1667, 0.4775], ["C", 0.3333, 0.5, 0.4775], ["C", 0.5, 0.8333, 0.4775], ["C", 0.5, 0.3333, 0.4775], ["C", 0.6667, 0.6667, 0.4775], ["C", 0.8333, 0.0, 0.4775], ["C", 0.6667, 0.1667, 0.4775], ["C", 0.8333, 0.5, 0.4775], ["C", 0.0, 0.8333, 0.4775], ["C", 0.0, 0.3333, 0.4775], ["Si", 0.1667, 0.6667, 0.436], ["Si", 0.3333, 0.0, 0.436], ["Si", 0.1667, 0.1667, 0.436], ["Si", 0.3333, 0.5, 0.436], ["Si", 0.5, 0.8333, 0.436], ["Si", 0.5, 0.3333, 0.436], ["Si", 0.6667, 0.6667, 0.436], ["Si", 0.8333, 0.0, 0.436], ["Si", 0.6667, 0.1667, 0.436], ["Si", 0.8333, 0.5, 0.436], ["Si", 0.0, 0.8333, 0.436], ["Si", 0.0, 0.3333, 0.436], ["C", 1.0, 0.5, 0.4223], ["C", 0.1667, 0.8333, 0.4223], ["C", 0.0, 0.0, 0.4223], ["C", 0.1667, 0.3333, 0.4223], ["C", 0.3333, 0.6667, 0.4223], ["C", 0.3333, 0.1667, 0.4223], ["C", 0.5, 0.5, 0.4223], ["C", 0.6667, 0.8333, 0.4223], ["C", 0.5, 1.0, 0.4223], ["C", 0.6667, 0.3333, 0.4223], ["C", 0.8333, 0.6667, 0.4223], ["C", 0.8333, 0.1667, 0.4223], ["Si", 1.0, 0.5, 0.3807], ["Si", 0.1667, 0.8333, 0.3807], ["Si", 0.0, 0.0, 0.3807], ["Si", 0.1667, 0.3333, 0.3807], ["Si", 0.3333, 0.6667, 0.3807], ["Si", 0.3333, 0.1667, 0.3807], ["Si", 0.5, 0.5, 0.3807], ["Si", 0.6667, 0.8333, 0.3807], ["Si", 0.5, 1.0, 0.3807], ["Si", 0.6667, 0.3333, 0.3807], ["Si", 0.8333, 0.6667, 0.3807], ["Si", 0.8333, 0.1667, 0.3807], ["C", 0.1667, 0.6667, 0.3669], ["C", 0.3333, 0.0, 0.3669], ["C", 0.1667, 0.1667, 0.3669], ["C", 0.3333, 0.5, 0.3669], ["C", 0.5, 0.8333, 0.3669], ["C", 0.5, 0.3333, 0.3669], ["C", 0.6667, 0.6667, 0.3669], ["C", 0.8333, 0.0, 0.3669], ["C", 0.6667, 0.1667, 0.3669], ["C", 0.8333, 0.5, 0.3669], ["C", 0.0, 0.8333, 0.3669], ["C", 0.0, 0.3333, 0.3669], ["H", 0.1667, 0.6667, 0.3434], ["H", 0.3333, 0.0, 0.3434], ["H", 0.1667, 0.1667, 0.3434], ["H", 0.3333, 0.5, 0.3434], ["H", 0.5, 0.8333, 0.3434], ["H", 0.5, 0.3333, 0.3434], ["H", 0.6667, 0.6667, 0.3434], ["H", 0.8333, 0.0, 0.3434], ["H", 0.6667, 0.1667, 0.3434], ["H", 0.8333, 0.5, 0.3434], ["H", 0.0, 0.8333, 0.3434], ["H", 0.0, 0.3333, 0.3434], ["Si", 0.9992, 0.4986, 0.9997], ["Si", 0.1647, 0.8297, 0.0016], ["Si", 0.9995, 0.9993, 0.9986], ["Si", 0.172, 0.3375, 0.9996], ["Si", 0.3333, 0.6658, 1.0], ["Si", 0.331, 0.1633, 0.0018], ["Si", 0.4999, 0.5, 0.0004], ["Si", 0.6706, 0.8342, 0.9983], ["Si", 0.4983, 0.9972, 0.0018], ["Si", 0.6666, 0.3342, 0.9995], ["Si", 0.8335, 0.6651, 0.9996], ["Si", 0.8365, 0.166, 0.9987], ["C", 0.1659, 0.6639, 0.014], ["C", 0.3315, 0.9974, 0.015], ["C", 0.1654, 0.1664, 0.0132], ["C", 0.3357, 0.5021, 0.0143], ["C", 0.5022, 0.8317, 0.0132], ["C", 0.4999, 0.3321, 0.0137], ["C", 0.6676, 0.6668, 0.0132], ["C", 0.8343, 0.9998, 0.0134], ["C", 0.6679, 0.1672, 0.0128], ["C", 0.833, 0.4986, 0.0133], ["C", 0.9994, 0.8329, 0.0136], ["C", 0.0018, 0.3335, 0.013], ["Si", 0.1663, 0.6656, 0.0554], ["Si", 0.3327, 0.9994, 0.0559], ["Si", 0.1655, 0.1663, 0.055], ["Si", 0.3337, 0.5006, 0.0554], ["Si", 0.5009, 0.8325, 0.055], ["Si", 0.5003, 0.3332, 0.0553], ["Si", 0.6668, 0.6671, 0.0549], ["Si", 0.8335, 0.9998, 0.0548], ["Si", 0.6673, 0.1671, 0.0549], ["Si", 0.8331, 0.4996, 0.0551], ["Si", 0.9995, 0.8334, 0.0551], ["Si", 0.0003, 0.3332, 0.0548], ["C", 0.1667, 0.5, 0.069], ["C", 0.3333, 0.8333, 0.069], ["C", 0.1667, 1.0, 0.069], ["C", 0.3333, 0.3333, 0.069], ["C", 0.5, 0.6667, 0.069], ["C", 0.5, 0.1667, 0.069], ["C", 0.6667, 0.5, 0.069], ["C", 0.8333, 0.8333, 0.069], ["C", 0.6667, 1.0, 0.069], ["C", 0.8333, 0.3333, 0.069], ["C", 0.0, 0.6667, 0.069], ["C", 0.0, 0.1667, 0.069], ["Si", 0.1667, 0.5, 0.1106], ["Si", 0.3333, 0.8333, 0.1106], ["Si", 0.1667, 1.0, 0.1106], ["Si", 0.3333, 0.3333, 0.1106], ["Si", 0.5, 0.6667, 0.1106], ["Si", 0.5, 0.1667, 0.1106], ["Si", 0.6667, 0.5, 0.1106], ["Si", 0.8333, 0.8333, 0.1106], ["Si", 0.6667, 1.0, 0.1106], ["Si", 0.8333, 0.3333, 0.1106], ["Si", 0.0, 0.6667, 0.1106], ["Si", 0.0, 0.1667, 0.1106], ["C", 0.1667, 0.6667, 0.1245], ["C", 0.3333, 0.0, 0.1245], ["C", 0.1667, 0.1667, 0.1245], ["C", 0.3333, 0.5, 0.1245], ["C", 0.5, 0.8333, 0.1245], ["C", 0.5, 0.3333, 0.1245], ["C", 0.6667, 0.6667, 0.1245], ["C", 0.8333, 0.0, 0.1245], ["C", 0.6667, 0.1667, 0.1245], ["C", 0.8333, 0.5, 0.1245], ["C", 0.0, 0.8333, 0.1245], ["C", 0.0, 0.3333, 0.1245], ["Si", 0.1667, 0.6667, 0.1659], ["Si", 0.3333, 0.0, 0.1659], ["Si", 0.1667, 0.1667, 0.1659], ["Si", 0.3333, 0.5, 0.1659], ["Si", 0.5, 0.8333, 0.1659], ["Si", 0.5, 0.3333, 0.1659], ["Si", 0.6667, 0.6667, 0.1659], ["Si", 0.8333, 0.0, 0.1659], ["Si", 0.6667, 0.1667, 0.1659], ["Si", 0.8333, 0.5, 0.1659], ["Si", 0.0, 0.8333, 0.1659], ["Si", 0.0, 0.3333, 0.1659], ["C", 1.0, 0.5, 0.1796], ["C", 0.1667, 0.8333, 0.1796], ["C", 0.0, 0.0, 0.1796], ["C", 0.1667, 0.3333, 0.1796], ["C", 0.3333, 0.6667, 0.1796], ["C", 0.3333, 0.1667, 0.1796], ["C", 0.5, 0.5, 0.1796], ["C", 0.6667, 0.8333, 0.1796], ["C", 0.5, 1.0, 0.1796], ["C", 0.6667, 0.3333, 0.1796], ["C", 0.8333, 0.6667, 0.1796], ["C", 0.8333, 0.1667, 0.1796], ["Si", 1.0, 0.5, 0.2212], ["Si", 0.1667, 0.8333, 0.2212], ["Si", 0.0, 0.0, 0.2212], ["Si", 0.1667, 0.3333, 0.2212], ["Si", 0.3333, 0.6667, 0.2212], ["Si", 0.3333, 0.1667, 0.2212], ["Si", 0.5, 0.5, 0.2212], ["Si", 0.6667, 0.8333, 0.2212], ["Si", 0.5, 1.0, 0.2212], ["Si", 0.6667, 0.3333, 0.2212], ["Si", 0.8333, 0.6667, 0.2212], ["Si", 0.8333, 0.1667, 0.2212], ["C", 0.1667, 0.6667, 0.2351], ["C", 0.3333, 0.0, 0.2351], ["C", 0.1667, 0.1667, 0.2351], ["C", 0.3333, 0.5, 0.2351], ["C", 0.5, 0.8333, 0.2351], ["C", 0.5, 0.3333, 0.2351], ["C", 0.6667, 0.6667, 0.2351], ["C", 0.8333, 0.0, 0.2351], ["C", 0.6667, 0.1667, 0.2351], ["C", 0.8333, 0.5, 0.2351], ["C", 0.0, 0.8333, 0.2351], ["C", 0.0, 0.3333, 0.2351], ["H", 0.1667, 0.6667, 0.2586], ["H", 0.3333, 0.0, 0.2586], ["H", 0.1667, 0.1667, 0.2586], ["H", 0.3333, 0.5, 0.2586], ["H", 0.5, 0.8333, 0.2586], ["H", 0.5, 0.3333, 0.2586], ["H", 0.6667, 0.6667, 0.2586], ["H", 0.8333, 0.0, 0.2586], ["H", 0.6667, 0.1667, 0.2586], ["H", 0.8333, 0.5, 0.2586], ["H", 0.0, 0.8333, 0.2586], ["H", 0.0, 0.3333, 0.2586], ["O", 0.5077, 0.4674, 0.856], ["O", 0.9927, 0.9917, 0.9623], ["O", 0.5004, 0.7576, 0.6834], ["O", 0.3969, 0.4375, 0.6939], ["La", 0.3102, 0.0511, 0.8813], ["O", 0.7043, 0.0962, 0.8138], ["Ga", 0.7927, 0.2113, 0.7818], ["Ga", 0.2926, 0.2485, 0.7092], ["O", 0.224, 0.8684, 0.8465], ["O", 0.3164, 0.7029, 0.7449], ["O", 0.5221, 0.8086, 0.793], ["O", 0.8309, 0.1719, 0.6379], ["O", 0.3754, 0.6948, 0.8491], ["O", 0.4671, 0.1463, 0.9216], ["Ga", 0.3297, 0.983, 0.9459], ["O", 0.8382, 0.0647, 0.8928], ["Ga", 0.8374, 0.8459, 0.6606], ["Ga", 0.6501, 0.4967, 0.6545], ["O", 0.6805, 0.3475, 0.6405], ["O", 0.2081, 0.5619, 0.6873], ["O", 0.7666, 0.6082, 0.7435], ["O", 0.3709, 0.0792, 0.7883], ["O", 0.8847, 0.4651, 0.694], ["Ga", 0.5026, 0.2506, 0.7707], ["La", 0.6506, 0.0533, 0.9274], ["O", 0.5433, 0.4004, 0.7998], ["O", 0.6922, 0.4936, 0.9082], ["Ga", 0.8307, 0.4462, 0.9349], ["Ga", 0.7374, 0.034, 0.7175], ["La", 0.4523, 0.9468, 0.8191], ["O", 0.0683, 0.3157, 0.8516], ["O", 0.2923, 0.0661, 0.6997], ["O", 0.2808, 0.8324, 0.6827], ["Ga", 0.0156, 0.1691, 0.6644], ["O", 0.6806, 0.5528, 0.6917], ["O", 0.49, 0.4881, 0.9644], ["Ga", 0.0953, 0.9418, 0.7104], ["O", 0.2719, 0.8405, 0.9146], ["O", 0.6743, 0.8359, 0.6365], ["Ga", 0.8729, 0.6243, 0.7082], ["La", 0.5232, 0.6218, 0.8159], ["O", 0.8413, 0.1671, 0.963], ["O", 0.5043, 0.6613, 0.9088], ["O", 0.0954, 0.1227, 0.6964], ["O", 0.484, 0.9869, 0.9661], ["O", 0.9876, 0.9833, 0.8476], ["O", 0.8594, 0.1574, 0.7478], ["Ga", 0.2692, 0.4943, 0.7555], ["O", 0.2692, 0.1803, 0.8384], ["O", 0.3235, 0.6591, 0.9636], ["O", 0.6854, 0.8395, 0.9617], ["O", 0.937, 0.8058, 0.6885], ["Ga", 0.5189, 0.7826, 0.8771], ["O", 0.2631, 0.4849, 0.7962], ["Ga", 0.1602, 0.6619, 0.9386], ["O", 0.0631, 0.7457, 0.7258], ["Ga", 0.8583, 0.6332, 0.8893], ["Ga", 0.8417, 0.823, 0.9454], ["O", 0.3855, 0.3768, 0.9169], ["O", 0.5527, 0.9704, 0.8775], ["O", 0.4963, 0.508, 0.638], ["Ga", 0.0386, 0.4397, 0.7076], ["O", 0.479, 0.5893, 0.7502], ["O", 0.3415, 0.1507, 0.639], ["O", 0.8352, 0.666, 0.9636], ["Ga", 0.1742, 0.6704, 0.6571], ["O", 0.8651, 0.8031, 0.9048], ["La", 0.1081, 0.955, 0.8062], ["O", 0.0112, 0.5204, 0.6385], ["O", 0.7297, 0.8652, 0.7404], ["O", 0.9855, 0.608, 0.9134], ["O", 0.3332, 0.1526, 0.9656], ["O", 0.0721, 0.4777, 0.7469], ["O", 0.0829, 0.7158, 0.7895], ["O", 0.1429, 0.1372, 0.8968], ["O", 0.6636, 0.3463, 0.9623], ["O", 0.6963, 0.303, 0.7698], ["Ga", 0.7987, 0.2844, 0.6688], ["O", 0.191, 0.3536, 0.964], ["Ga", 0.0316, 0.1507, 0.7536], ["La", 0.836, 0.5366, 0.7991], ["O", 0.1731, 0.8338, 0.6369], ["Ga", 0.5598, 0.5075, 0.725], ["Ga", 0.8378, 0.7995, 0.7576], ["O", 0.0272, 0.9689, 0.7488], ["Ga", 0.4673, 0.3031, 0.8346], ["O", 0.3223, 0.6506, 0.6366], ["Ga", 0.4785, 0.3121, 0.943], ["Ga", 0.8425, 0.9129, 0.8745], ["Ga", 0.6203, 0.9445, 0.6626], ["Ga", 0.5365, 0.5134, 0.8944], ["O", 0.4905, 0.9849, 0.6388], ["O", 0.9864, 0.0026, 0.6385], ["O", 0.5359, 0.1913, 0.8501], ["Ga", 0.3757, 0.5618, 0.6686], ["O", 0.8317, 0.7586, 0.7965], ["O", 0.1948, 0.5251, 0.9156], ["La", 0.1529, 0.6389, 0.8679], ["O", 0.9523, 0.2702, 0.6878], ["O", 0.1992, 0.3081, 0.7395], ["O", 0.463, 0.3121, 0.7355], ["La", 0.0401, 0.249, 0.9243], ["Ga", 0.3876, 0.7994, 0.7087], ["Ga", 0.5423, 0.7935, 0.7545], ["O", 0.8093, 0.6685, 0.6378], ["O", 0.7989, 0.9754, 0.6825], ["Ga", 0.3545, 0.5273, 0.9385], ["O", 0.8184, 0.297, 0.9113], ["O", 0.8993, 0.5815, 0.8536], ["Ga", 0.1158, 0.1743, 0.8592], ["O", 0.6578, 0.1114, 0.6867], ["O", 0.5421, 0.9397, 0.7313], ["O", 0.05, 0.1648, 0.7938], ["O", 0.9316, 0.3668, 0.8056], ["O", 0.6708, 0.7784, 0.8579], ["Ga", 0.0901, 0.3399, 0.8104], ["La", 0.7753, 0.2144, 0.8581], ["Ga", 0.1327, 0.6764, 0.7545], ["O", 0.996, 0.5057, 0.9631], ["O", 0.1728, 0.8258, 0.9654], ["O", 0.1578, 0.3184, 0.6399], ["Ga", 0.3249, 0.0015, 0.6621]]}, "definitions": "The barrier for holes is the channel's valence edge less the insulator's, and that for electrons is the insulator's conduction edge less the channel's. By our own rule, the glass's valence edge passes over one filled level for every 20 anions, which in oxides usually puts it 0.2 to 0.7 eV under the highest, and with nitrogen can put it further. Its conduction edge passes over up to as many empty levels that are spread over fewer than ten atoms.", "run_times": ["r²SCAN and HSE06 on the channel's crystal (8 atoms): 8 s on 16 vCPUs (Intel Xeon).", "melt, quench and vibrations of the glass with PET-MAD, 6 runs (115 atoms): 2,805 to 3,115 s each on 4 vCPUs (AMD EPYC).", "r²SCAN relaxation of the glass in the DFT code, 6 runs (115 atoms): 160 to 260 s each on 16 vCPUs (AMD EPYC, Intel Xeon).", "levels of the glass in the DFT code, once with HSE06 and twice with dielectric-dependent PBE0, 6 runs (115 atoms): 448 to 508 s each on 16 vCPUs (AMD EPYC).", "melt and quench of the insulator on the channel with PET-MAD, 10 runs (290 atoms): 1,436 to 1,788 s each on 16 vCPUs (AMD EPYC).", "r²SCAN relaxation of the stack in the DFT code, 10 runs (386 atoms): 267 to 905 s each on 16 vCPUs (AMD EPYC, Intel Xeon)."]}